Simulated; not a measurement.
{"formula": "La2ZnGa2", "space_group": "C2/m", "property": "magnetic moments under pressure", "method": {"name": "r²SCAN, from cells of slightly less and more volume with the shape and atoms relaxed, at 0 K", "program": "dft", "known_error": "In our tests of r²SCAN on three strongly magnetic metals, the net moment's fall with pressure was within 12% of the measured one in two of them, but three times too small in YFe₂, and in 29 crystals whose d ln m/d ln V was 1 or more, another meta-GGA found no magnetic order in half, and typically differed by a factor of two in the rest."}, "caution": "The crystal's structure or ground state is in some doubt; see the notes after the results.", "structure": {"cell": {"a": 10.943, "b": 4.631, "c": 11.13, "beta": 119.12}, "sites": [["La", "4i", 0.0234, 0, 0.3355], ["La", "4i", 0.1834, 0, 0.0943], ["Zn", "4i", 0.2705, 0, 0.6505], ["Ga", "4i", 0.3611, 0, 0.44], ["Ga", "4i", 0.4923, 0, 0.1191]], "relaxed_in": "r²SCAN", "starting_structure": "a calculated one from the Alexandria database"}, "values": {"log_moment_slope_with_log_volume": 1.11, "hydrostatic_bulk_modulus_GPa": 56.2}, "ground_state": {"method": "r²SCAN", "program": "dft", "energy_above_hull_meV_per_atom": 14, "magnetic_order": "ferromagnetic", "kind_of_order_is_decided_in_this_method": false}, "notes_on_the_results": {"notes": ["With 2% less and more volume (steps of 0.02 in ln V), and the shape and atoms relaxed, in the same magnetic order, the pressure changes by +1.17 and −1.07 GPa, which is a bulk modulus of 56.2 GPa. Each 1% of volume changes a by 0.41%, b by 0.25% and c by 0.37%, and the angles too.", "The integral of the spin density's size, which is 0.09 μB per atom, changes by −2.38% when squeezed and by +2.04% when stretched, so d ln m/d ln V is 1.11. The net moment changes by −0.007 and +0.007 μB per formula unit.", "The remaining notes are on the crystal's structure and ground state.", "The magnetic order is undecided, since the lowest states are too close to rank with confidence. DFT often gives a metal weak moments that the real one lacks, so this one's may not be real."]}, "run_times": {"this_property": ["r²SCAN relaxation in a fixed cell, 9 runs (10 atoms, 450 k-points, spin-polarised): from 68 s (1 step) to 5.2 min (5 steps) on 16 vCPUs (Intel Xeon), summing to 26 min."]}}